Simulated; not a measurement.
{"formula": "Sr2Au5Ga3", "space_group": "Ibam", "property": "relaxed structure and formation energy", "method": {"name": "r²SCAN", "program": "dft", "known_error": "On alloys and other crystals with few anions or none in our tests, it missed measured formation enthalpies by 0.05 eV per atom and volumes by 1.5% on average. Its competing phases and elements may have used any of our builds. Put on one zero, their energies agreed within 0.13 meV per atom in nine of ten, but about one magnetic run in fifty ended in another state."}, "notes": ["The values with spin–orbit coupling rest on a further run, with no atom moved. All the others leave it out.", "The hull is built from a list of measured and predicted phases of these elements, in the same method. Most of those were relaxed by a learned potential and then loosely by DFT, which in a few left the potential's cell as it was.", "In our tests the cohesive energies of 22 transition metals missed by 0.4 eV per atom on average, and a compound carries its elements' errors in proportion.", "The states at the Fermi level are averaged over about 0.1 eV.", "A label such as Au1 counts that element's sites, in the structure's order.", "The formation energy is relative to fcc Sr (ferromagnetic in r²SCAN, unlike the real metal; the moments lower that metal by about 8 meV per Sr atom), fcc Au and α-Ga.", "Our list of phases has no other structure of this formula, so none was compared."], "values": {"formation_energy_eV_per_atom": -0.625, "energy_above_hull_meV_per_atom": 7, "cohesive_energy_eV_per_atom": 3.55, "band_gap_eV": 0.0, "states_at_fermi_level_per_eV_per_atom": 0.38, "unenhanced_sommerfeld_coefficient_mJ_per_K2_per_mol_of_atoms": 0.9, "density_g_per_cm3": 10.5, "volume_Å3_per_atom": 21.66, "magnetic_order": "none", "formation_energy_with_spin_orbit_eV_per_atom": -0.635, "band_gap_with_spin_orbit_eV": 0.0, "states_at_fermi_level_with_spin_orbit_per_eV_per_atom": 0.38, "dimensions_of_bonding": 3, "is_polar": false, "nearest_neighbours_Å": {"Au–Ga": 2.53, "Sr–Au": 3.19}, "neighbours": {"Sr": "10 Au at 3.19 to 3.48 Å and 7 Ga at 3.38 to 3.66 Å", "Au1": "4 Ga at 2.61 Å, 4 Au (2 at 3.21 and 2 at 3.39 Å) and 4 Sr at 3.42 Å", "Au2": "3 Ga (2 at 2.60 and 1 at 2.95 Å), 5 Au (2 at 2.86, 2 at 3.21 and 1 at 3.39 Å) and 4 Sr (2 at 3.41 and 2 at 3.48 Å)", "Au3": "3 Ga (1 at 2.53 and 2 at 2.64 Å), 2 Au at 2.86 Å and 4 Sr (1 at 3.19, 2 at 3.44 and 1 at 3.47 Å)", "Ga1": "6 Au (4 at 2.64 and 2 at 2.95 Å), 2 Ga at 3.21 Å and 4 Sr at 3.66 Å [distorted cuboctahedron]", "Ga2": "5 Au (1 at 2.53, 2 at 2.60 and 2 at 2.61 Å) and 3 Sr (1 at 3.38 and 2 at 3.48 Å)"}, "lowest_mixture_of_other_formulas": [{"formula": "Sr2Au6Ga3", "space_group": "R-3c", "share_of_atoms": 0.55, "formation_energy_eV_per_atom": -0.605, "structure_is_from": "the Materials Project"}, {"formula": "SrAu2Ga2", "space_group": "P4/nmm", "share_of_atoms": 0.375, "formation_energy_eV_per_atom": -0.64, "structure_is_from": "the Materials Project"}, {"formula": "SrAu2", "space_group": "Imma", "share_of_atoms": 0.075, "formation_energy_eV_per_atom": -0.793, "structure_is_from": "the Materials Project"}], "energy_above_that_mixture_meV_per_atom": 7}, "structure": {"cell": {"a": 10.624, "b": 12.693, "c": 6.426}, "sites": [["Sr", "8j", 0.2345, 0.1338, 0], ["Au", "4a", 0, 0, 0.25], ["Au", "8g", 0, 0.2673, 0.25], ["Au", "8j", 0.1572, 0.3997, 0], ["Ga", "4b", 0.5, 0, 0.25], ["Ga", "8j", 0.1081, 0.8654, 0]], "relaxed_in": "r²SCAN", "before_relaxation": {"source": "a calculated one from the Alexandria database", "space_group": "Ibam", "cell": {"a": 10.749, "b": 12.954, "c": 6.439}, "sites": [["Sr", "8j", 0.2337, 0.1342, 0], ["Au", "4a", 0, 0, 0.25], ["Au", "8g", 0, 0.2691, 0.25], ["Au", "8j", 0.159, 0.4, 0], ["Ga", "4b", 0.5, 0, 0.25], ["Ga", "8j", 0.1068, 0.8648, 0]]}}, "notes_on_the_results": {"notes": ["DFT reaches this structure both by itself and after a learned potential has taken the relaxation's first steps. No distortion of lower symmetry was looked for, except any that an order of spins or orbitals brings, so the crystal may be unstable against one.", "The relaxed crystal is itself among the listed phases, one from Alexandria.", "No lower state came from starting with parallel spins."]}, "run_times": {"relaxation_and_ground_state": ["The learned potential PET-MAD, first guess at the structure, which DFT may not use (20 atoms): 15 s on 4 vCPUs (AMD EPYC).", "r²SCAN single point, 3 runs (20 atoms): from 22 s (24 k-points, spin-polarised) to 35 s (96 k-points, light settings) on 4 vCPUs, summing to 81 s.", "r²SCAN single point, 3 runs (20 atoms): from 15 s (96 k-points, spin-polarised, light settings) to 20 s (256 k-points) on 16 vCPUs (AMD EPYC), summing to 50 s.", "r²SCAN relaxation, 2 runs (20 atoms): 15 s (45 k-points, 4 steps) and 32 s (96 k-points, 8 steps) on 16 vCPUs (AMD EPYC).", "r²SCAN single point with band energies (20 atoms, 96 k-points, bands at 117 k-points): 47 s on 16 vCPUs (AMD EPYC).", "r²SCAN single point with density of states (20 atoms, 45 k-points, 360-point k-mesh for the density of states): 21 s on 16 vCPUs (AMD EPYC).", "r²SCAN+SOC single point with density of states (20 atoms, 45 k-points, 360-point k-mesh for the density of states): 68 s on 16 vCPUs (AMD EPYC).", "Together these used 69 vCPU-minutes."]}}